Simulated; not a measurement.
{"formula": "MgAgZn3", "space_group": "P2_1/m", "property": "electric field gradients and quadrupole couplings", "method": {"name": "r²SCAN", "program": "dft", "known_error": "In our tests on 74 crystals, 83 quadrupole couplings of various elements lay typically 10% from the measured ones, and within 25% four times in five, though small ones can be far off."}, "notes": ["The gradients are for atoms at rest. Vzz is the tensor's principal value of largest size. A coupling is the size of eQVzz/h, for the isotope's tabulated quadrupole moment Q (Stone, IAEA, INDC(NDS)-0833, 2021). A site's number counts its element's sites in the structure's order."], "caution": "Some of these results are doubtful; see the notes after them.", "values": {"sites": {"Mg": {"Vzz_1e21_V_per_m2": 1.03, "asymmetry": 0.38, "isotope": "25Mg", "quadrupole_coupling_size_MHz": 4.94, "highest_NQR_line_MHz": 1.44}, "Ag": {"Vzz_1e21_V_per_m2": -1.31, "asymmetry": 0.6}, "Zn1": {"Vzz_1e21_V_per_m2": -2.67, "asymmetry": 0.04, "Vzz_axis": "at 30° to its shortest bond (to Zn)", "isotope": "67Zn", "quadrupole_coupling_size_MHz": 7.87, "highest_NQR_line_MHz": 2.36}, "Zn2": {"Vzz_1e21_V_per_m2": 3.82, "asymmetry": 0.26, "Vzz_axis": "at 82° to its shortest bond (to Zn)", "isotope": "67Zn", "quadrupole_coupling_size_MHz": 11.3, "highest_NQR_line_MHz": 3.34}}}, "structure": {"cell": {"a": 5.093, "b": 5.063, "c": 6.354, "beta": 94.61}, "sites": [["Mg", "2e", 0.1159, 0.25, 0.3488], ["Ag", "2e", 0.9012, 0.25, 0.8979], ["Zn", "2e", 0.6203, 0.25, 0.5352], ["Zn", "4f", 0.3651, 0.0046, 0.8124]], "relaxed_in": "r²SCAN", "starting_structure": "a calculated one from the Alexandria database"}, "ground_state": {"method": "r²SCAN", "program": "dft", "energy_above_hull_meV_per_atom": 56, "magnetic_order": "none"}, "notes_on_the_results": {"notes": ["At Mg and Ag, a coarser mesh of k-points may change the gradient by up to a quarter, or by 0.04 × 10²¹ V/m² where it is small."]}, "run_times": {"this_property": ["r²SCAN single point with electric field gradients, 2 runs (10 atoms): 20 s (1,120 k-points) and 39 s (2,304 k-points) on 16 vCPUs (AMD EPYC)."]}}